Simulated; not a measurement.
{"formula": "Cs2KCmF6", "space_group": "P-1", "property": "band gap", "method": {"name": "HSE06, without phonons or spin–orbit coupling, but for the values that name the coupling", "program": "dft", "known_error": "We have no test on such magnets, and in our tests on four magnetic dioxides of actinides HSE06 missed the measured gap by 0.3 eV on average."}, "notes": ["That is with the moments along c, and is only an estimate, since a magnet's band edges may be other states in the two methods.", "The remaining notes are on the crystal's structure and ground state.", "Nearly all the compounds of Cm from which the hull is built are copies of like elements' compounds, so a missing competing phase is likelier than usual.", "r²SCAN can choose the wrong magnetic order, or give one to a crystal that really has none."], "caution": "The crystal's structure or ground state is in some doubt; see the notes after the results.", "structure": {"cell": {"a": 6.719, "b": 6.72, "c": 6.791, "alpha": 60.52, "beta": 60.4, "gamma": 89.99}, "sites": [["Cs", "2i", 0.2483, 0.7483, 0.5001], ["K", "1a", 0, 0, 0], ["Cm", "1e", 0.5, 0.5, 0], ["F", "2i", 0.2144, 0.3219, 0.9979], ["F", "2i", 0.2596, 0.2736, 0.4671], ["F", "2i", 0.326, 0.7917, 0.9898]], "relaxed_in": "r²SCAN", "starting_structure": "a guess, made by putting other elements into another crystal's structure, with its cell estimated from like compounds, by learned potentials and a fit to DFT's volumes"}, "values": {"band_gap_eV": 6.03, "gap_type": "direct", "valence_top_at": "Γ", "conduction_bottom_at": "Γ", "least_direct_gap_eV": 6.03, "band_gap_with_spin_orbit_eV": 5.31}, "ground_state": {"method": "r²SCAN", "program": "dft", "energy_above_hull_meV_per_atom": 9, "band_gap_eV": 4.38, "band_gap_with_spin_orbit_eV": 3.66, "magnetic_order": "ferromagnetic", "kind_of_order_is_decided_in_this_method": false}, "notes_on_the_results": {"notes": ["Both edges belong to the majority spin.", "The gap with spin–orbit coupling is HSE06's, less the 0.72 eV that the coupling takes from the gap in r²SCAN on this structure.", "The remaining notes are on the crystal's structure and ground state.", "The magnetic order is undecided, since the lowest states are too close to rank with confidence.", "The gap depends on the order: in r²SCAN and on the same k-points, another state, with opposed spins and no net moment, has a gap that is 0.07 eV wider."]}, "run_times": {"this_property": ["HSE06 single point with band energies (10 atoms, 3×3×3 k-mesh, bands at 7 k-points, spin-polarised): 1.9 min on 16 vCPUs (Intel Xeon)."]}}